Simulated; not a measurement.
{"formula": "C12H16Br2O2", "space_group": "P-1", "property": "spin–orbit splittings at the band edges", "method": {"name": "r²SCAN with spin–orbit coupling", "program": "dft", "known_error": "In our tests on 11 semiconductors with no atom heavier than tellurium, r²SCAN's split-off energies were typically 5% under the measured ones (in Carrier and Wei, arXiv:cond-mat/0403409), while its gaps are usually too narrow, and its spin splittings have had only one test against measurement (Sakano et al., arXiv:1205.3005)."}, "notes": ["The bands, and so the gap, were made self-consistent with spin–orbit coupling, with no atom moved.", "The crystal has an inversion, which with time reversal keeps every level twofold, so no band's spins are split.", "Coordinates of k are in the reciprocal axes of the conventional cell.", "The remaining notes are on the crystal's structure and ground state.", "In a crystal of molecules, the gap in r²SCAN+rVV10 was typically 35 to 45% narrower than by G₀W₀ in our tests."], "values": {"r²SCAN_gap_without_the_coupling_eV": 3.55, "r²SCAN_gap_with_the_coupling_eV": 3.55, "valence_top_at": "Γ", "conduction_bottom_at": "zone-boundary point k = (0.5, 0, 0)", "valence_spin_splitting_meV": 0, "valence_spin_splitting_coefficient_α_eV_Å": 0, "conduction_spin_splitting_meV": 0, "conduction_spin_splitting_coefficient_α_eV_Å": 0}, "structure": {"cell": {"a": 8.528, "b": 8.91, "c": 9.981, "alpha": 66.12, "beta": 77.8, "gamma": 62.99}, "sites": [["C", "2i", 0.0045, 0.2715, 0.0537], ["C", "2i", 0.0511, 0.7502, 0.0702], ["C", "2i", 0.0789, 0.0927, 0.1796], ["C", "2i", 0.1249, 0.5754, 0.1997], ["C", "2i", 0.131, 0.113, 0.3042], ["C", "2i", 0.1835, 0.601, 0.32], ["C", "2i", 0.2668, 0.923, 0.5345], ["C", "2i", 0.2754, 0.0623, 0.5579], ["C", "2i", 0.3365, 0.7468, 0.6375], ["C", "2i", 0.3489, 0.0276, 0.6853], ["C", "2i", 0.4055, 0.7139, 0.7649], ["C", "2i", 0.4106, 0.855, 0.7895], ["H", "2i", 0.0183, 0.9654, 0.7799], ["H", "2i", 0.0247, 0.521, 0.2443], ["H", "2i", 0.0189, 0.2063, 0.3491], ["H", "2i", 0.0622, 0.1502, 0.8919], ["H", "2i", 0.0719, 0.6957, 0.3635], ["H", "2i", 0.1088, 0.6307, 0.9064], ["H", "2i", 0.1032, 0.3278, 0.0119], ["H", "2i", 0.1498, 0.8064, 0.0278], ["H", "2i", 0.1949, -0.0028, 0.1402], ["H", "2i", 0.2361, 0.4752, 0.1609], ["H", "2i", 0.2351, 0.1621, 0.2688], ["H", "2i", 0.2406, 0.4743, 0.4109], ["H", "2i", 0.2267, 0.1977, 0.4782], ["H", "2i", 0.2829, 0.6563, 0.2769], ["H", "2i", 0.2922, 0.6545, 0.5151], ["H", "2i", 0.4547, 0.5782, 0.8447], ["O", "2i", 0.1962, 0.9387, 0.4181], ["O", "2i", 0.3333, 0.6092, 0.6133], ["Br", "2i", 0.363, 0.2231, 0.706], ["Br", "2i", 0.5028, 0.8042, 0.9672]], "relaxed_in": "r²SCAN+rVV10", "starting_structure": "a measured one from the Crystallography Open Database"}, "ground_state": {"method": "r²SCAN+rVV10", "program": "dft", "energy_above_hull_meV_per_atom": 165, "magnetic_order": "none"}, "notes_on_the_results": {"notes": ["Without the coupling, neither edge is a threefold level that lies clear of the other bands, so no split-off energy is given.", "The remaining notes are on the crystal's structure and ground state.", "Its volume ends 8% smaller than in the measured structure from which it began. The calculation leaves out thermal and zero-point expansion."]}, "run_times": {"this_property": ["r²SCAN single point, 2 runs (64 atoms): 10 s (18 k-points) and 30 s (80 k-points) on 16 vCPUs (Intel Xeon).", "r²SCAN single point with band energies, 3 runs (64 atoms, 18 k-points): from 11 s (bands at 15 k-points) to 41 s (bands at 97 k-points) on 16 vCPUs (Intel Xeon), summing to 81 s.", "r²SCAN+SOC single point with band energies (64 atoms, 18 k-points, with a search for the band edges over many further k-points): 18 s on 16 vCPUs (AMD EPYC).", "Together these used 37 vCPU-minutes."]}}